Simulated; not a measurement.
{"material": "SrAuSi3", "space_group": "I4mm (107)", "method": "Plane-wave PAW DFT in our DFT code, on a perfect, fully ordered crystal, which may really be disordered, or stable only at another pressure or temperature. The main method, r²SCAN, relaxed it at 0 K within its space group, and searched its primitive cell for a lower electronic or magnetic state. Its Fermi surface is in r²SCAN, PBEsol, LAK (the meta-GGA of Lebeda, Aschebrock and Kümmel), HSE06 and r²SCAN with spin–orbit coupling, all from that structure and any moments, with no further search. Spin–orbit coupling is left out unless it's named. The interpolated bands were cut into sheets at a row of energies, for a thermal mean at 295 K, and Chambers's formula was summed over the electrons' semiclassical orbits on them, without magnetic breakdown. Except in any section on phonons, the scattering isn't calculated. Every state is assumed to have either the same mean free path λ or the same relaxation time, whose size then cancels from the weak-field Hall coefficient. In r²SCAN with spin–orbit coupling the sheets are the program's coarser ones, since the run with the usual ones failed. The Hall tensors for assumed scattering in r²SCAN with spin–orbit coupling, at 295 K, and any bands' parts of them, come instead from further runs, in which our own code summed the weak-field limit of Chambers's formula over the sheets' triangles, with no orbits. Those sheets were cut at the usual accuracy, though in r²SCAN with spin–orbit coupling without the program's optional refinement.", "definitions": "The Hall tensor R is that of E = (R B) × J, and is negative for electrons. Its mean is a third of its trace. The Hall density is 1/|eR|, from that mean, and counts the carriers only for a single round pocket. ρλ is the resistivity times an equal path, and its mean is that of the mean conductivity. The Hall mobility is the size of the mean R over the mean resistivity, so in an anisotropic metal it mixes directions. It's left out where the anisotropy is extreme, or puts it above the mobility for every choice of axes. The ballistic conductance is per area of the named plane. x lies along a, y in the plane of a and b, and z at right angles to both.", "tests": "Our tests, as shares of a Hall tensor's largest component (or of 0.5e-10 m³/C, if that is more), for assumed scattering: in the main method, finer meshes and sheets moved about 4,000 metals' tensors at 0 K by a median 0.3%, about one in 100 by over 10%, and the worst by 56%. Our own sum over the triangles stands in for the orbits where the usual sheets failed, where ρλ differs over tenfold between directions, or where the tensors at 0 and 295 K lie very far apart. In PBEsol, VASP with BoltzTraP2 repeated 131 cells of up to 8 atoms within a median 2.5% for equal paths and 5% for equal times, though a tenth were over about 20% off, and the worst 73%. The finer settings moved the mean transverse magnetoresistance at 100 T nm by a median 0.3% of itself and up to 20%, where it's over 0.001%. HSE06's k-mesh is twice as coarse as the others', and neither it nor the phonons' meshes were tested.", "lab_check": "Our Hall coefficients missed their lab check, which was fixed beforehand for equal paths. In 15 nonmagnetic compounds at room temperature, two of them silicides and none an aluminide, the main method's differed from the measured ones by a median 59%, with one sign wrong, and 5 of 14 elements' signs were wrong too. For equal times the compounds' differed by 57%, with no sign wrong. With the phonons' own scattering they differed by 39%, with no sign wrong, in the 14 that gave a value. Most of the measurements are of films or were read off figures, and three doubtful ones were left out. Other studies of three of our worst misses, which we looked for only afterwards, differ from those used by up to tenfold and lie nearer to ours, so these figures may overstate our errors up to twofold.", "doubts": ["Some of these results are doubtful; see the notes after them."], "with_the_phonons'_scattering": "Its phonons weren't calculated, so its stability is unchecked too.", "Hall_coefficient_at_295_K_for_assumed_scattering_1e-10_m3_C": {"r²SCAN": {"equal_mean_free_paths": {"field along a": 8.17, "field along c": 7.16, "mean": 7.83}, "equal_relaxation_times": {"field along a": 5.74, "field along c": 5.99, "mean": 5.83}}, "PBEsol": {"equal_mean_free_paths": {"field along a": 6.84, "field along c": 6.66, "mean": 6.78}, "equal_relaxation_times": {"field along a": 5.66, "field along c": 5.88, "mean": 5.74}}, "LAK": {"equal_mean_free_paths": {"field along a": 8.09, "field along c": 7.18, "mean": 7.79}, "equal_relaxation_times": {"field along a": 5.43, "field along c": 6.04, "mean": 5.64}}, "HSE06": {"equal_mean_free_paths": {"field along a": 9.17, "field along c": 7.41, "mean": 8.58}, "equal_relaxation_times": {"field along a": 5.74, "field along c": 5.91, "mean": 5.8}}, "r²SCAN with spin–orbit coupling": {"equal_mean_free_paths": {"field along a": 7.54, "field along c": 6.46, "mean": 7.18}, "equal_relaxation_times": {"field along a": 5.48, "field along c": 6.04, "mean": 5.67}}}, "its_mean_for_equal_paths": {"sign": "All 5 methods with a value have it positive, though they share that assumption.", "range_across_methods_1e-10_m3_C": 1.8, "as_percent_of_their_mean_size": 24.0}, "from_that_mean": {"r²SCAN": {"sign": "as of holes", "Hall_density_1e22_per_cm3": 0.797, "Hall_density_per_atom": 0.155, "Hall_mobility_for_each_nm_of_path_cm2_V_s": 4.3}, "PBEsol": {"sign": "as of holes", "Hall_density_1e22_per_cm3": 0.921, "Hall_density_per_atom": 0.179, "Hall_mobility_for_each_nm_of_path_cm2_V_s": 3.89}, "LAK": {"sign": "as of holes", "Hall_density_1e22_per_cm3": 0.801, "Hall_density_per_atom": 0.156, "Hall_mobility_for_each_nm_of_path_cm2_V_s": 4.22}, "HSE06": {"sign": "as of holes", "Hall_density_1e22_per_cm3": 0.727, "Hall_density_per_atom": 0.141, "Hall_mobility_for_each_nm_of_path_cm2_V_s": 4.6}, "r²SCAN with spin–orbit coupling": {"sign": "as of holes", "Hall_density_1e22_per_cm3": 0.869, "Hall_density_per_atom": 0.169, "Hall_mobility_for_each_nm_of_path_cm2_V_s": 3.7}}, "by_band_in_r²SCAN_for_equal_paths": {"about": "The bands near the Fermi level, upwards in energy, but for those with next to no part. Two that a screw axis sticks together on a face of the zone count as one.", "bands": [{"percent_of_the_conductivity": 20.3, "part_of_the_mean_Hall_coefficient_1e-10_m3_C": 4.51}, {"percent_of_the_conductivity": 78.5, "part_of_the_mean_Hall_coefficient_1e-10_m3_C": 3.9}, {"percent_of_the_conductivity": 1.1, "part_of_the_mean_Hall_coefficient_1e-10_m3_C": -0.58}]}, "magnetoresistance": {"about": "The rise of the resistivity in a field, in % and to no finer than 0.001, for equal paths. It depends only on the field times the path. A mean is over fields and currents along x, y and z. These values have no lab check.", "transverse_mean": {"r²SCAN": {"100 T nm": 1.4, "1000 T nm": 22.0}, "PBEsol": {"100 T nm": 1.8, "1000 T nm": 26.0}, "LAK": {"100 T nm": 1.4, "1000 T nm": 21.0}, "HSE06": {"100 T nm": 1.2, "1000 T nm": 20.0}, "r²SCAN with spin–orbit coupling": {"100 T nm": 1.2, "1000 T nm": 18.0}}, "longitudinal_mean": {"r²SCAN": {"100 T nm": 0.76, "1000 T nm": 5.5}, "PBEsol": {"100 T nm": 1.0, "1000 T nm": 7.6}, "LAK": {"100 T nm": 0.73, "1000 T nm": 5.1}, "HSE06": {"100 T nm": 0.58, "1000 T nm": 4.4}, "r²SCAN with spin–orbit coupling": {"100 T nm": 0.46, "1000 T nm": 4.4}}, "in_r²SCAN_at_100_T_nm": {"field along x": {"current along x": 0.39, "current along y": 0.99, "current along z": 1.4}, "field along y": {"current along x": 0.99, "current along y": 0.39, "current along z": 1.4}, "field along z": {"current along x": 1.9, "current along y": 1.9, "current along z": 1.5}}}, "Fermi_surface": {"r²SCAN": {"rho_lambda_1e-16_ohm_m2": {"along a": 13.7, "along c": 53.2, "mean": 18.2}, "mean_speed_1e5_m_s": 9.79, "ballistic_conductance_1e15_S_m2": {"(001)": 0.177, "(100)": 0.482, "(110)": 0.497, "(101)": 0.45, "(111)": 0.479}}, "PBEsol": {"rho_lambda_1e-16_ohm_m2": {"along a": 13.2, "along c": 47.9, "mean": 17.4}, "mean_speed_1e5_m_s": 9.27, "ballistic_conductance_1e15_S_m2": {"(001)": 0.196, "(100)": 0.5, "(110)": 0.518, "(101)": 0.469, "(111)": 0.499}}, "LAK": {"rho_lambda_1e-16_ohm_m2": {"along a": 13.9, "along c": 54.6, "mean": 18.4}, "mean_speed_1e5_m_s": 9.91, "ballistic_conductance_1e15_S_m2": {"(001)": 0.174, "(100)": 0.476, "(110)": 0.49, "(101)": 0.445, "(111)": 0.473}}, "HSE06": {"rho_lambda_1e-16_ohm_m2": {"along a": 13.9, "along c": 59.8, "mean": 18.7}, "mean_speed_1e5_m_s": 10.8, "ballistic_conductance_1e15_S_m2": {"(001)": 0.162, "(100)": 0.472, "(110)": 0.487, "(101)": 0.441, "(111)": 0.469}}, "r²SCAN with spin–orbit coupling": {"rho_lambda_1e-16_ohm_m2": {"along a": 14.8, "along c": 52.1, "mean": 19.4}, "mean_speed_1e5_m_s": 9.89, "ballistic_conductance_1e15_S_m2": {"(001)": 0.171, "(100)": 0.449, "(110)": 0.461, "(101)": 0.422, "(111)": 0.445}}}, "at_0_K": {"Hall_coefficient_1e-10_m3_C": {"r²SCAN": {"equal_mean_free_paths": {"field along a": 9.26, "field along c": 8.39, "mean": 8.97}, "equal_relaxation_times": {"field along a": 5.98, "field along c": 6.13, "mean": 6.03}}}, "largest_change_of_a_component_with_finer_meshes_and_sheets_in_r²SCAN": {"equal_mean_free_paths": {"1e-10_m3_C": 0.013, "percent_of_the_largest_component": 0.1}, "equal_relaxation_times": {"1e-10_m3_C": 0.006, "percent_of_the_largest_component": 0.1}}}, "second_code": {"method": "VASP 6.6.1's PBEsol bands on the same structure, interpolated by BoltzTraP2 and summed at 295 K by our own code. That interpolation converges slowly where bands cross, so its values on a coarser mesh are given too.", "Hall_coefficient_1e-10_m3_C_from_4620_distinct_k_points": {"equal_mean_free_paths": {"field along a": 6.76, "field along c": 6.74, "mean": 6.75}, "equal_relaxation_times": {"field along a": 5.64, "field along c": 5.84, "mean": 5.71}}, "Hall_coefficient_1e-10_m3_C_from_2040_distinct_k_points": {"equal_mean_free_paths": {"field along a": 6.72, "field along c": 6.78, "mean": 6.74}, "equal_relaxation_times": {"field along a": 5.65, "field along c": 5.9, "mean": 5.73}}, "largest_difference_from_dft's_PBEsol_as_percent_of_its_largest_component": {"equal_mean_free_paths": 1.1, "equal_relaxation_times": 0.7}}, "copper_calculated_likewise": {"Hall_coefficient_at_295_K_1e-10_m3_C": {"with_the_phonons'_scattering": {"r²SCAN": -0.399, "PBEsol": -0.389, "RPBE": -0.477}, "equal_mean_free_paths": {"r²SCAN": -0.357, "PBEsol": -0.358, "LAK": -0.35, "HSE06": -0.375}, "equal_relaxation_times": {"r²SCAN": -0.452, "PBEsol": -0.453, "LAK": -0.444, "HSE06": -0.472}}, "transverse_magnetoresistance_at_100_T_nm_percent": {"r²SCAN": 0.027, "PBEsol": 0.027, "LAK": 0.027, "HSE06": 0.028}}, "structure_in_r²SCAN": {"conventional_cell": {"lengths_A": [4.4233, 4.4233, 9.9228], "angles_deg": [90.0, 90.0, 90.0]}, "primitive_vectors_A": [[-2.2116, 2.2116, 4.9614], [2.2116, -2.2116, 4.9614], [2.2116, 2.2116, -4.9614]], "fractional_sites": [["Sr", 0.0, 0.0, 0.0], ["Au", 0.3654, 0.3654, 0.0], ["Si", 0.6198, 0.6198, 0.0], ["Si", 0.7431, 0.2431, 0.5], ["Si", 0.2431, 0.7431, 0.5]]}, "notes_on_the_results": {"doubts": ["In r²SCAN its ρλ differs 3.9-fold between directions, so a polycrystal's Hall coefficient can lie far from this mean."]}, "run_times": ["r²SCAN relaxation of the crystal, with a search for lower electronic states, in our DFT code (5 atoms): 537 s on 32 vCPUs (Intel Xeon).", "r²SCAN Fermi sheets at 295 K, with their orbits in a magnetic field, in our DFT code (5 atoms): 417 s on 16 vCPUs (Intel Xeon).", "r²SCAN Fermi sheets at 0 K, with their orbits in a magnetic field, in our DFT code, 2 runs (5 atoms): 31 to 72 s each on 16 vCPUs (AMD EPYC, Intel Xeon).", "PBEsol Fermi sheets at 295 K, with their orbits in a magnetic field, in our DFT code (5 atoms): 175 s on 16 vCPUs (AMD EPYC).", "LAK Fermi sheets at 295 K, with their orbits in a magnetic field, in our DFT code (5 atoms): 301 s on 16 vCPUs (Intel Xeon).", "HSE06 Fermi sheets at 295 K, with their orbits in a magnetic field, in our DFT code (5 atoms): 257 s on 16 vCPUs (Intel Xeon).", "r²SCAN with spin–orbit coupling Fermi sheets at 295 K, with their orbits in a magnetic field, in our DFT code, in which at least one calculation stopped for want of memory: 318 s on 16 vCPUs (Intel Xeon).", "r²SCAN with spin–orbit coupling Fermi sheets at 295 K, with their orbits in a magnetic field, in our DFT code (5 atoms): 104 s on 16 vCPUs (Intel Xeon).", "r²SCAN with spin–orbit coupling Fermi sheets at 295 K, for the sum over their triangles, in our DFT code (5 atoms): 95 s on 16 vCPUs (AMD EPYC)."]}